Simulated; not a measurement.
{"formula": "C20H22N2NiO10S2", "space_group": "P-1", "property": "relaxed structure and formation energy", "method": {"name": "r²SCAN+rVV10", "program": "dft", "known_error": "On molecular and organic crystals with hydrogen in our tests, none with a Hubbard U, it put 14 formation energies 0.1 eV per atom below their measured enthalpies, and made volumes 5% too small, on average. Its competing phases and elements may have used one too. Put on one zero, their energies agreed within 0.13 meV per atom in nine of ten, but about one magnetic run in fifty ended in another state."}, "notes": ["The hull is built from a list of measured and predicted phases of these elements, in the same method. Most of those were relaxed by a learned potential and then loosely by DFT, which in a few left the potential's cell as it was.", "In our tests the cohesive energies of 22 transition metals missed by 0.4 eV per atom on average, and a compound carries its elements' errors in proportion.", "The formation energy leaves out zero-point energy, which matters with so much hydrogen.", "An organic compound can lie far above the hull and still keep, since its bonds change only over high barriers.", "The groups are judged by their atoms' distances, and leave out bonds to metals.", "A label such as H1 counts that element's sites, in the structure's order.", "The formation energy is relative to N₂ molecules, H₂ molecules, ferromagnetic fcc Ni, graphite, O₂ molecules and orthorhombic S₈.", "Our list of phases has no other structure of this formula, so none was compared.", "Without a U, the gap in r²SCAN+rVV10 of a compound with moments on an open d shell can be several times too narrow.", "r²SCAN+rVV10 can choose the wrong magnetic order, or give one to a crystal that really has none."], "caution": "Some of these results are doubtful; see the notes after them.", "values": {"formation_energy_eV_per_atom": -0.432, "energy_above_hull_meV_per_atom": 185, "cohesive_energy_eV_per_atom": 4.9, "band_gap_eV": 2.23, "gap_is_direct": false, "least_direct_gap_eV": 2.27, "density_g_per_cm3": 1.73, "volume_Å3_per_atom": 9.66, "magnetic_order": "ferromagnetic", "kind_of_order_is_decided_in_this_method": false, "net_moment_μB_per_formula_unit": 2.0, "covalent_groups_of_non_metals_per_formula_unit": {"C10H8N2": 1, "H2O": 4, "C10H6O6S2": 1}, "dimensions_of_bonding": 1, "is_polar": false, "nearest_neighbours_Å": {"H–O": 0.98, "H–C": 1.08, "N–C": 1.34, "C–C": 1.37, "O–S": 1.46, "N–Ni": 2.03}, "neighbours": {"N": "2 C at 1.34 Å (118° apart) and 1 Ni at 2.03 Å", "H1, H2, H3, H4, H9, H10 and H11": "1 C at 1.08 Å", "H5, H6 and H8": "1 O at 0.98 Å, facing 1 O at 1.77 to 1.85 Å (O–H···O 162 to 169°)", "H7": "1 O at 0.99 Å, facing 1 O at 1.68 Å (O–H···O 177°)", "Ni": "2 N at 2.03 Å and 4 O (2 at 2.07 and 2 at 2.11 Å) [NiN₂O₄ octahedron]", "C1 and C10": "3 C at 1.40 to 1.47 Å", "C2 and C5": "1 H at 1.08 Å, 1 N at 1.34 Å and 1 C at 1.38 Å (N–C–C 123°)", "C3, C4, C7, C8 and C9": "1 H at 1.08 Å and 2 C at 1.37 to 1.41 Å (C–C–C 119 to 120°)", "C6": "2 C at 1.37 and 1.41 Å (122° apart) and 1 S at 1.77 Å", "O1 and O2": "2 H at 0.98 to 0.99 Å (105 to 106° apart) and 1 Ni at 2.07 to 2.11 Å", "O3, O4 and O5": "1 S at 1.46 to 1.48 Å", "S": "3 O (2 at 1.46 and 1 at 1.48 Å) and 1 C at 1.77 Å"}, "lowest_mixture_of_other_formulas": [{"formula": "C", "share_of_atoms": 0.333}, {"formula": "H2O", "space_group": "R-3", "share_of_atoms": 0.316, "formation_energy_eV_per_atom": -1.067, "structure_is_from": "the Materials Project"}, {"formula": "(NH4)2CO3·H2O", "space_group": "Pnma", "share_of_atoms": 0.298, "formation_energy_eV_per_atom": -0.855, "structure_is_from": "OQMD"}, {"formula": "NiS2", "space_group": "Pa-3", "share_of_atoms": 0.053, "formation_energy_eV_per_atom": -0.46, "structure_is_from": "the Materials Project"}], "energy_above_that_mixture_meV_per_atom": 185}, "structure": {"cell": {"a": 8.264, "b": 8.543, "c": 9.072, "alpha": 101.6, "beta": 90.37, "gamma": 117.93}, "sites": [["N", "2i", 0.0077, 0.8222, 0.8174], ["H", "2i", 0.068, 0.066, 0.3331], ["H", "2i", 0.0712, 0.2798, 0.5608], ["H", "2i", 0.0841, 0.4653, 0.7377], ["H", "2i", 0.0847, 0.6914, 0.9493], ["H", "2i", 0.202, 0.333, 0.9449], ["H", "2i", 0.2502, 0.1877, 0.8564], ["H", "2i", 0.2516, 0.952, 0.1369], ["H", "2i", 0.3369, 0.0735, 0.0198], ["H", "2i", 0.3954, 0.8563, 0.4716], ["H", "2i", 0.4593, 0.4275, 0.1852], ["H", "2i", 0.468, 0.7738, 0.7], ["Ni", "1a", 0, 0, 0], ["C", "2i", 0.0038, 0.5685, 0.5659], ["C", "2i", 0.0337, 0.1717, 0.3236], ["C", "2i", 0.0359, 0.2933, 0.4506], ["C", "2i", 0.0504, 0.566, 0.7134], ["C", "2i", 0.0506, 0.6933, 0.8343], ["C", "2i", 0.4268, 0.6473, 0.3165], ["C", "2i", 0.429, 0.7466, 0.4617], ["C", "2i", 0.4614, 0.5027, 0.2974], ["C", "2i", 0.4666, 0.699, 0.588], ["C", "2i", 0.4986, 0.4501, 0.4262], ["O", "2i", 0.1459, 0.2072, 0.8851], ["O", "2i", 0.2521, 0.0515, 0.0974], ["O", "2i", 0.2454, 0.7752, 0.1947], ["O", "2i", 0.3307, 0.5711, 0.0247], ["O", "2i", 0.4347, 0.1219, 0.8509], ["S", "2i", 0.3864, 0.7206, 0.1581]], "relaxed_in": "r²SCAN+rVV10", "before_relaxation": {"source": "a measured one from the Crystallography Open Database", "space_group": "P-1", "cell": {"a": 8.489, "b": 8.653, "c": 9.101, "alpha": 101.35, "beta": 90.27, "gamma": 117.07}, "sites": [["N", "2i", 0.0092, 0.8216, 0.8147], ["H", "2i", 0.06, 0.089, 0.337], ["H", "2i", 0.065, 0.284, 0.546], ["H", "2i", 0.077, 0.487, 0.73], ["H", "2i", 0.081, 0.691, 0.93], ["H", "2i", 0.176, 0.296, 0.932], ["H", "2i", 0.231, 0.194, 0.863], ["H", "2i", 0.243, 0.972, 0.129], ["H", "2i", 0.31, 0.069, 0.042], ["H", "2i", 0.405, 0.84, 0.465], ["H", "2i", 0.463, 0.44, 0.201], ["H", "2i", 0.468, 0.758, 0.682], ["Ni", "1a", 0, 0, 0], ["C", "2i", 0.0037, 0.5686, 0.5656], ["C", "2i", 0.0323, 0.1757, 0.3265], ["C", "2i", 0.035, 0.2956, 0.4508], ["C", "2i", 0.0487, 0.5674, 0.7119], ["C", "2i", 0.05, 0.6938, 0.8307], ["C", "2i", 0.4275, 0.6437, 0.3149], ["C", "2i", 0.4319, 0.7437, 0.4591], ["C", "2i", 0.4597, 0.5012, 0.298], ["C", "2i", 0.4693, 0.6977, 0.5847], ["C", "2i", 0.4978, 0.4494, 0.4278], ["O", "2i", 0.1418, 0.2046, 0.8866], ["O", "2i", 0.2413, 0.0433, 0.0968], ["O", "2i", 0.2582, 0.7784, 0.1952], ["O", "2i", 0.321, 0.5638, 0.0281], ["O", "2i", 0.4427, 0.1429, 0.8633], ["S", "2i", 0.3858, 0.7137, 0.1551]]}}, "measured": ["Measured at an unlisted temperature: a = 8.489 Å, b = 8.653 Å, c = 9.101 Å, α = 101.35°, β = 90.27° and γ = 117.07° (Kanoo et al., Crystal Growth & Design, 2009; COD 4509579). The relaxed volume is 5.1% smaller. In the measured cell, the relaxed fractional coordinates put every atom but H within 0.18 Å of its measured place, and every H within 0.30 Å. A measured place of H is often rough, above all where it was found with X-rays, which hardly see H and put it too near the atom that it is bonded to."], "notes_on_the_results": {"notes": ["DFT reaches this structure both by itself and after a learned potential has taken the relaxation's first steps. No distortion of lower symmetry was looked for, except any that an order of spins or orbitals brings, so the crystal may be unstable against one.", "Another state ties with parallel spins, which are shown by convention.", "Its volume ends 5% smaller than in the measured structure from which it began. The calculation leaves out thermal and zero-point expansion.", "The strongest bonds, judged by their lengths, form chains and separate C₁₀H₆O₆S₂ groups, and the shortest contact between those is H–O at 1.68 Å. Between atoms other than H it is O–O at 2.66 Å.", "The magnetic order is undecided, since the lowest states are too close to rank with confidence. The spins lie 8.3 Å or more apart and hardly couple, so they would be paramagnetic at all but the lowest temperatures.", "The band gap is indirect, from the zone-boundary point k = (0, 0, 0.5) to the zone-boundary point k = (0.5, −0.5, 0.5). Both edges of the gap belong to the majority spin. The least direct gap within one spin lies at the zone-boundary point k = (0.5, 0, 0). Here k is in the reciprocal axes of the conventional cell."]}, "run_times": {"relaxation_and_ground_state": ["The learned potential PET-OMat, first guess at the structure, which DFT may not use (57 atoms): 17 s on 4 vCPUs (Intel Xeon).", "r²SCAN+rVV10 single point, 17 runs: from 9 s (57 atoms, 18 k-points, light settings) to 27 s (114 atoms, 12 k-points, spin-polarised, light settings) on 16 vCPUs (AMD EPYC), summing to 4.3 min.", "r²SCAN+rVV10 relaxation, 6 runs (spin-polarised): from 20 s (57 atoms, 3×3×3 k-mesh, 2 steps) to 72 s (114 atoms, 40 k-points, 2 steps) on 16 vCPUs (AMD EPYC), summing to 5.0 min.", "r²SCAN+rVV10 single point with band energies, 3 runs (57 atoms, 80 k-points, spin-polarised): from 56 s (bands at 15 k-points) to 3.2 min (bands at 75 k-points) on 16 vCPUs (AMD EPYC), summing to 5.5 min.", "Together these used 3.9 vCPU-hours."]}}